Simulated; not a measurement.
{"conductor": "Ru2Si (space group Pnma)", "space_group": "Pnma (62)", "shape": "a free-standing (100) film with both faces ending in Ru that, as cut, lies 0.18 Å above the next layer, of Si", "atoms_in_the_bare_cut's_repeat": "Ru6Si4", "nominal_thickness_nm_at_r²SCAN's_lattice": 0.44, "series": ["The (100) films of Ru2Si (space group Pnma) with both faces ending in Ru that, as cut, lies 0.18 Å above the next layer, of Si"], "about": "The ballistic conductance counts the channels that are open along the current, with the atoms at rest. It's the most that this perfect periodic structure could pass, with ideal contacts, and isn't a resistivity: a real line conducts far less once it's longer than a mean free path, and roughness can scatter its surface's states most.", "method": "Plane-wave PAW DFT in VASP, in r²SCAN, PBEsol, RPBE and PBEsol+SOC, at 450 eV, with the datasets Si and Ru_pv, about 15 Å of vacuum and no dipole correction. The structure is r²SCAN's, and in PBEsol and RPBE it's scaled evenly to that method's own bulk volume, without being relaxed again. PBEsol+SOC adds spin–orbit coupling to PBEsol's converged potential, without further self-consistency. The self-consistent run, which gives the work function, has a Gaussian smearing of 0.06 eV, and k-points that span 60 Å or more. In its fixed potential we took the bands and their slopes at 84 k-points in r²SCAN. Our own script then continued each level linearly across its cell of that mesh, found the chemical potential at 300 K, and averaged the number of open channels over the electrons' energies. The bulk's values are calculated likewise, along the same direction. The nominal thickness is that of a layer that holds the conductor's atoms at the bulk's mean volume for an atom. The excess energy is at 0 K, over as much of the bulk crystal as its atoms make, with the rest as diamond Si. That is a lower bound, as the conductor may form a richer compound before it can stand beside that element. 1 fΩ m² is 10⁻¹⁵ Ω m², and one quantum is 77.5 µS.", "structure_found_by": "It's a flat cut through the crystal. It keeps r²SCAN's bulk lattice along its plane, in the shortest repeat. PBEsol relaxed all its atoms, both as cut and from a shaken start with no symmetry. The shaken one ended no lower, to within 5 meV, so r²SCAN then relaxed the other. Longer repeats and other packings weren't searched, so it needn't be the lowest form, and a real film might reconstruct or break up. r²SCAN's relaxation has 0.1 eV of smearing, and k-points that span 40 Å or more. With those it also tried a start with parallel moments and one with mixed signs. The cell is 0.024 eV lower with moments, so it was relaxed again with them, and the other methods start from those. Each method's final run also started from larger moments, whose state is taken, with no further relaxation, if it's over 3 meV lower. Another magnetic order may be lower still.", "tests": "Our sums gave free electrons' exact conductance within 1% in one, two and three dimensions, but they can miscount at a node or a small gap, usually upwards, unless the mesh there is very fine. Several metals' bulk conductances are within about 1% of those that a second code, our DFT code, gave by another method, and CoSi's and CuAl2's within 3%. A finer mesh moved most tested bulks' by at most about 1%. In seven films, of Cu, Ru, Mo, NiAl, MoP, CoSi and NbAs, a cutoff of 600 eV, 5 Å more vacuum, denser k-points or a finer mesh for the bands moved r²SCAN's conductance by at most 1.1%, its excess energy by 0.4% and its work function by 0.03 eV (0.7%). ", "lab_check": "The conductance hasn't been checked against measurements. The work functions missed our check, on 24 clean faces of ten elements, in films of 1.5 nm or more, against Derry, Kern and Worth's recommended values (as arXiv:1902.07811 quotes them). On average r²SCAN's were 0.28 eV (5.9%) off, PBEsol's 0.20 eV (4.2%) and RPBE's 0.41 eV (8.7%), mostly too low, where our mark was 5%. Their changes between faces were 38 to 43% off, against a mark of 35%, though about 89% had the right sign.", "doubts": ["Some of these results are doubtful; see the notes after them."], "results": {"r²SCAN": {"ballistic_conductance_along": {"[010]": {"in_quanta_of_2e2_over_h_per_nm_of_width": 3.91, "per_area_of_the_cross_section_per_fOhm_m2": 0.69, "the_bulk's_per_fOhm_m2": 0.754, "over_the_bulk's": 0.915, "quanta_with_the_chemical_potential_shifted_by_eV": {"-0.2": 5.12, "-0.1": 4.47, "+0.1": 4.23, "+0.2": 4.34}, "percent_in_the_up_spin": 42, "conductivity_over_the_bulk's_if_all_states_had_one_lifetime": 0.795}, "[001]": {"in_quanta_of_2e2_over_h_per_nm_of_width": 2.68, "per_area_of_the_cross_section_per_fOhm_m2": 0.472, "the_bulk's_per_fOhm_m2": 0.542, "over_the_bulk's": 0.872, "quanta_with_the_chemical_potential_shifted_by_eV": {"-0.2": 2.81, "-0.1": 2.54, "+0.1": 3.19, "+0.2": 3.61}, "percent_in_the_up_spin": 30, "conductivity_over_the_bulk's_if_all_states_had_one_lifetime": 0.655}}, "density_of_states_at_the_chemical_potential_per_eV_and_atom_of_the_conductor": 0.674, "the_bulk's_density_of_states": 0.721, "work_function_eV": 4.49, "excess_energy_eV_per_atom": 0.744, "excess_energy_per_nominal_surface_J_m2": 2.01, "moments_in_the_atoms'_spheres_muB": {"least": -0.02, "most": 0.38, "sum": 1.62}}, "PBEsol": {"lengths_scaled_by": 0.9958, "ballistic_conductance_along": {"[010]": {"in_quanta_of_2e2_over_h_per_nm_of_width": 5.88, "per_area_of_the_cross_section_per_fOhm_m2": 1.04, "the_bulk's_per_fOhm_m2": 0.751, "over_the_bulk's": 1.39, "quanta_with_the_chemical_potential_shifted_by_eV": {"-0.2": 5.66, "-0.1": 5.29, "+0.1": 4.44, "+0.2": 3.56}, "conductivity_over_the_bulk's_if_all_states_had_one_lifetime": 1.01}, "[001]": {"in_quanta_of_2e2_over_h_per_nm_of_width": 2.81, "per_area_of_the_cross_section_per_fOhm_m2": 0.497, "the_bulk's_per_fOhm_m2": 0.547, "over_the_bulk's": 0.909, "quanta_with_the_chemical_potential_shifted_by_eV": {"-0.2": 3.01, "-0.1": 3.04, "+0.1": 2.2, "+0.2": 2.32}, "conductivity_over_the_bulk's_if_all_states_had_one_lifetime": 0.476}}, "density_of_states_at_the_chemical_potential_per_eV_and_atom_of_the_conductor": 1.27, "the_bulk's_density_of_states": 0.737, "work_function_eV": 4.6, "excess_energy_eV_per_atom": 0.816, "excess_energy_per_nominal_surface_J_m2": 2.22, "moments_in_the_atoms'_spheres_muB": "none"}, "RPBE": {"lengths_scaled_by": 1.0103, "ballistic_conductance_along": {"[010]": {"in_quanta_of_2e2_over_h_per_nm_of_width": 4.92, "per_area_of_the_cross_section_per_fOhm_m2": 0.859, "the_bulk's_per_fOhm_m2": 0.739, "over_the_bulk's": 1.16, "quanta_with_the_chemical_potential_shifted_by_eV": {"-0.2": 5.36, "-0.1": 5.38, "+0.1": 4.51, "+0.2": 3.8}, "percent_in_the_up_spin": 46, "conductivity_over_the_bulk's_if_all_states_had_one_lifetime": 0.893}, "[001]": {"in_quanta_of_2e2_over_h_per_nm_of_width": 2.55, "per_area_of_the_cross_section_per_fOhm_m2": 0.445, "the_bulk's_per_fOhm_m2": 0.533, "over_the_bulk's": 0.836, "quanta_with_the_chemical_potential_shifted_by_eV": {"-0.2": 3.08, "-0.1": 2.95, "+0.1": 2.37, "+0.2": 2.66}, "percent_in_the_up_spin": 38, "conductivity_over_the_bulk's_if_all_states_had_one_lifetime": 0.464}}, "density_of_states_at_the_chemical_potential_per_eV_and_atom_of_the_conductor": 1.13, "the_bulk's_density_of_states": 0.802, "work_function_eV": 4.36, "excess_energy_eV_per_atom": 0.64, "excess_energy_per_nominal_surface_J_m2": 1.69, "moments_in_the_atoms'_spheres_muB": {"least": -0.01, "most": 0.2, "sum": 0.86}}, "PBEsol+SOC": {"lengths_scaled_by": 0.9958, "ballistic_conductance_along": {"[010]": {"in_quanta_of_2e2_over_h_per_nm_of_width": 5.64, "per_area_of_the_cross_section_per_fOhm_m2": 0.999, "the_bulk's_per_fOhm_m2": 0.728, "over_the_bulk's": 1.37, "quanta_with_the_chemical_potential_shifted_by_eV": {"-0.2": 5.36, "-0.1": 5.04, "+0.1": 4.31, "+0.2": 3.38}, "conductivity_over_the_bulk's_if_all_states_had_one_lifetime": 0.967}, "[001]": {"in_quanta_of_2e2_over_h_per_nm_of_width": 2.79, "per_area_of_the_cross_section_per_fOhm_m2": 0.495, "the_bulk's_per_fOhm_m2": 0.511, "over_the_bulk's": 0.969, "quanta_with_the_chemical_potential_shifted_by_eV": {"-0.2": 2.93, "-0.1": 3.07, "+0.1": 2.06, "+0.2": 1.97}, "conductivity_over_the_bulk's_if_all_states_had_one_lifetime": 0.518}}, "density_of_states_at_the_chemical_potential_per_eV_and_atom_of_the_conductor": 1.27, "the_bulk's_density_of_states": 0.729}}, "agreement_on_the_conductance_per_area": {"[010]": {"range_across_methods_as_percent_of_their_mean": 39, "it_is": "above the bulk's in some methods, and below it in others"}, "[001]": {"range_across_methods_as_percent_of_their_mean": 11, "it_is": "below the bulk's in every method"}}, "inside_the_film": {"about": "In r²SCAN. The shares of the conductance along [010] weigh each state by its projections on the atoms' spheres, which favour d orbitals.", "layers": 10, "spacings_of_the_top_layers_in_the_bulk_and_here_A": [[0.176, 0.291], [0.523, 0.516], [0.176, -0.072]], "percent_of_the_conductance_by_layer_from_the_top": [["Ru", 19.2], ["Si", 1.1], ["Si", 0.9], ["Ru", 11.4], ["Ru", 17.4], ["Ru", 17.4], ["Ru", 11.4], ["Si", 0.9], ["Si", 1.1], ["Ru", 19.2]]}, "structure_in_r²SCAN": {"repeat_A": [[4.0088, 0.0, 0.0], [0.0, 7.3983, 0.0]], "currents'_directions": {"[010]": [1.0, 0.0, 0.0], "[001]": [0.0, 1.0, 0.0]}, "atoms_A": [["Ru", 3.007, 3.921, 7.617], ["Si", 3.007, 6.35, 7.908], ["Si", 1.002, 10.306, 8.424], ["Ru", 1.002, 7.854, 8.353], ["Ru", 1.002, 5.324, 8.912], ["Ru", 3.007, 9.473, 9.588], ["Ru", 3.007, 6.943, 10.147], ["Si", 3.007, 4.49, 10.076], ["Si", 1.002, 8.447, 10.592], ["Ru", 1.002, 3.478, 10.883]], "their_moments_muB": [0.25, -0.02, -0.02, 0.23, 0.38, 0.38, 0.23, -0.02, -0.02, 0.25]}, "notes_on_the_results": {"doubts": ["It has moments in r²SCAN, unlike the bulk in these runs. r²SCAN tends to overestimate a metal's moments, so they may be too large or spurious.", "The methods differ by over half on the largest moment, which is part of their spread.", "In r²SCAN a start from larger moments didn't settle or gave no result."]}, "run_times": ["r²SCAN relaxation of a bulk crystal, in VASP, 4 runs (2 to 12 atoms): 14 to 677 s each on 16 vCPUs (AMD EPYC, Intel Xeon).", "r²SCAN bands of a bulk crystal, in VASP (12 atoms): 1,125 s on 32 vCPUs (AMD EPYC).", "PBEsol relaxation of a bulk crystal, in VASP, which ended unfinished (12 atoms): 530 s on 16 vCPUs (Intel Xeon).", "PBEsol relaxation of a bulk crystal, in VASP, 3 runs (2 to 12 atoms): 5 to 168 s each on 16 vCPUs (AMD EPYC, Intel Xeon).", "PBEsol bands of a bulk crystal, in VASP (12 atoms): 835 s on 32 vCPUs (AMD EPYC).", "RPBE relaxation of a bulk crystal, in VASP, 4 runs (2 to 12 atoms): 10 to 547 s each on 16 vCPUs (AMD EPYC, Intel Xeon).", "RPBE bands of a bulk crystal, in VASP (12 atoms): 898 s on 32 vCPUs (Intel Xeon).", "PBEsol bands with spin–orbit coupling of a bulk crystal, in VASP (12 atoms): 3,852 s on 32 vCPUs (AMD EPYC).", "PBEsol relaxation of a film, in VASP, 2 runs (10 atoms): 374 to 705 s each on 16 vCPUs (AMD EPYC, Intel Xeon).", "r²SCAN relaxation of a film, in VASP, 2 runs (10 atoms): 517 to 1,123 s each on 16 vCPUs (AMD EPYC, Intel Xeon).", "r²SCAN single point of a film, in VASP, 3 runs (10 atoms): 309 to 2,557 s each on 16 vCPUs (AMD EPYC, Intel Xeon).", "r²SCAN bands of a film, in VASP (10 atoms): 3,831 s on 16 vCPUs (Intel Xeon).", "r²SCAN single point of a bulk crystal, in VASP, 2 runs (2 to 12 atoms): 27 to 561 s each on 16 vCPUs (AMD EPYC, Intel Xeon).", "PBEsol bands of a film, in VASP (10 atoms): 1,301 s on 16 vCPUs (AMD EPYC).", "PBEsol single point of a film, in VASP (10 atoms): 425 s on 16 vCPUs (AMD EPYC).", "PBEsol single point of a bulk crystal, in VASP, 2 runs (2 to 12 atoms): 9 to 638 s each on 16 vCPUs (AMD EPYC, Intel Xeon).", "RPBE bands of a film, in VASP (10 atoms): 1,103 s on 16 vCPUs (Intel Xeon).", "RPBE single point of a film, in VASP (10 atoms): 416 s on 16 vCPUs (AMD EPYC).", "RPBE single point of a bulk crystal, in VASP, 2 runs (2 to 12 atoms): 9 to 591 s each on 16 vCPUs (AMD EPYC).", "PBEsol bands with spin–orbit coupling of a film, in VASP (10 atoms): 2,567 s on 16 vCPUs (AMD EPYC)."]}